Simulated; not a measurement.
{"formula": "CrB6H16", "space_group": "P-1", "property": "magnetic ordering temperature, exchange couplings and magnons", "method": {"name": "r²SCAN+rVV10 fit to collinear orders' energies, with a classical Monte Carlo", "program": "The DFT code and UppASD 6.0.2", "known_error": "On insulators in our tests, it came within a quarter of the measured ordering temperature for 8 of 17, and was mostly too high."}, "notes": ["These values belong to the calculated collinear order, which may well not be the real one, and another order would have others.", "The couplings are from the energies of collinear orders, with the relaxed crystal held. 14 runs were made, in cells of up to 46 atoms. The k-meshes have 24 to 36 points.", "The Curie–Weiss temperature is much rougher than an ordering temperature, and can have the wrong sign where couplings compete.", "A coupling's neighbours are the number of such pairs that an atom of its first site has, on average.", "With the same couplings, quantum spins S would have mean-field and Curie–Weiss temperatures (S + 1)/S times as large as these classical ones.", "For Cr, Mn, Fe and Ni, r²SCAN's couplings are about 1.2 to 2.2 times too strong (judging by Alaei et al., arXiv:2504.15764). Classical spins order too low, which partly hides that in the temperature.", "The remaining notes are on the crystal's structure and ground state.", "Without a U, the gap in r²SCAN+rVV10 of a compound with moments on an open d shell can be several times too narrow.", "r²SCAN+rVV10 can choose the wrong magnetic order, or give one to a crystal that really has none."], "caution": "Some of these results are doubtful; see the notes after them.", "values": {"curie_temperature_K": null, "mean_field_temperature_K": 15, "curie_weiss_temperature_K": 15, "model_keeps_the_order": true, "magnon_bandwidth_meV": 3.8, "mean_spins_with_what_they_induce_μB": {"Cr": 4.0}, "chief_couplings": [{"pair": "Cr–Cr", "distance_Å": 4.3, "neighbours": 2, "J_meV": 1.92}]}, "structure": {"cell": {"a": 4.301, "b": 5.537, "c": 8.679, "alpha": 103.4, "beta": 93.01, "gamma": 111.3}, "sites": [["Cr", "1a", 0, 0, 0], ["B", "2i", 0.1079, 0.8234, 0.6235], ["B", "2i", 0.2733, 0.7943, 0.8112], ["B", "2i", 0.3224, 0.1126, 0.7932], ["H", "2i", 0.078, 0.7007, 0.9036], ["H", "2i", 0.124, 0.6082, 0.6859], ["H", "2i", 0.1923, 0.2513, 0.4047], ["H", "2i", 0.1507, 0.2232, 0.872], ["H", "2i", 0.2003, 0.1072, 0.6565], ["H", "2i", 0.2579, 0.7937, 0.5133], ["H", "2i", 0.3913, 0.7322, 0.1872], ["H", "2i", 0.5324, 0.7627, 0.8387]], "relaxed_in": "r²SCAN+rVV10", "starting_structure": "a measured one from the Crystallography Open Database"}, "ground_state": {"method": "r²SCAN+rVV10", "program": "dft", "energy_above_hull_meV_per_atom": 37, "magnetic_order": "ferromagnetic", "kind_of_order_is_decided_in_this_method": false}, "notes_on_the_results": {"notes": ["They are fitted to E = −Σ J e·e over pairs of unit vectors, so a positive J favours parallel spins. There are 4 couplings, out to 8.7 Å, which take in those of longer bonds. Of the couplings, 3 are too small to tell from none, and taken as none. The fit has no separate term for 3 bonds within that reach, the shortest at 8.15 Å, so their couplings are either missing or taken in by others. The fit misses the energies by 0.05 meV per spin, where those energies span 3.9 meV per spin. So large a misfit could hide weak couplings that matter, so the results are rough.", "All of one atom's couplings add up to: Cr +3.83 meV.", "In the model this order is stable against every small turn, so no spiral, canting or other order lies lower.", "In a classical Monte Carlo (UppASD) it orders at 0.45 K, against 15 K in mean field. Its couplings of over a twentieth of the strongest join the spins only into chains. The Monte Carlo's figure then rests on what little holds the order together, and on the shape of the sample that was simulated, so it isn't given as a value. Whether and where the real crystal orders would also depend on quantum fluctuations and on the anisotropy, which is left out.", "The magnons are from linear spin-wave theory without anisotropy, and some spins twist almost freely, at least in one direction, so no stiffness is given for the long waves.", "The remaining notes are on the crystal's structure and ground state.", "Its volume ends 7% smaller than in the measured structure from which it began. The calculation leaves out thermal and zero-point expansion.", "The magnetic order is undecided, since the lowest states are too close to rank with confidence."]}, "run_times": {"this_property": ["r²SCAN+rVV10 single point, 14 runs (46 atoms, spin-polarised): from 4 s (30 k-points) to 25 s (24 k-points) on 16 vCPUs, summing to 1.9 min.", "UppASD, classical Heisenberg Monte Carlo temperature scan with the model's ground state and spin waves (1 spin and 1 coupling per cell, supercells of some thousands of spins): 22 s on 16 vCPUs (AMD EPYC).", "Together these used 36 vCPU-minutes."]}}